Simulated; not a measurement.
{"formula": "CuFe5O8", "space_group": "F-43m", "property": "band gap and magnetic moments under pressure", "method": {"name": "r²SCAN+U (U = 2.5 eV on Fe), from cells of slightly less and more volume with the shape and atoms relaxed, at 0 K", "program": "dft", "known_error": "In our tests of r²SCAN on nine mostly stiff crystals without moments, the gap's dE/d ln V was on average 1.0 eV from the measured one and its dE/dP 7 meV per GPa, though a soft crystal's error per GPa can be many times that, and those tests say nothing of a magnet's slopes."}, "notes": ["The remaining notes are on the crystal's structure and ground state.", "r²SCAN binds monovalent Cu in oxides too weakly against divalent Cu and the metal, by about 0.1 eV for each Cu atom in our test against measurement. So it makes Cu₂O unstable against CuO and Cu, though the real one is stable.", "r²SCAN+U can choose the wrong magnetic order, or give one to a crystal that really has none."], "caution": "Some of these results are doubtful; see the notes after them.", "structure": {"cell": {"a": 8.433}, "sites": [["Cu", "4a", 0, 0, 0], ["Fe", "4c", 0.25, 0.25, 0.25], ["Fe", "16e", 0.6276, 0.6276, 0.6276], ["O", "16e", 0.3813, 0.3813, 0.3813], ["O", "16e", 0.8644, 0.8644, 0.8644]], "relaxed_in": "r²SCAN+U (U = 2.5 eV on Fe)", "starting_structure": "a calculated one from the Alexandria database"}, "values": {"gap_slope_with_pressure_meV_per_GPa": -4.8, "gap_slope_with_log_volume_eV": 0.88, "least_direct_gap_slope_with_log_volume_eV": 0.88, "log_moment_slope_with_log_volume": 0.07, "hydrostatic_bulk_modulus_GPa": 183}, "ground_state": {"method": "r²SCAN+U", "program": "dft", "energy_above_hull_meV_per_atom": 56, "band_gap_eV": 0.18, "magnetic_order": "ferrimagnetic"}, "notes_on_the_results": {"notes": ["With 1% less and more volume (steps of 0.01 in ln V), and the shape and atoms relaxed, in the same magnetic order, the pressure changes by +1.87 and −1.80 GPa, which is a bulk modulus of 183 GPa.", "The r²SCAN+U gap changes by −9 meV when squeezed and by +9 meV when stretched, so dE/d ln V is 0.88 eV and dE/dP is −4.8 meV per GPa.", "The gap stays direct, so the least direct gap has nearly the same slope.", "The integral of the spin density's size, which is 1.68 μB per atom, changes by −0.07% when squeezed and by +0.07% when stretched, so d ln m/d ln V is 0.07. The net moment doesn't change.", "A slope of under 1 eV in the volume is within the method's error, so even its sign is unsure.", "The remaining notes are on the crystal's structure and ground state.", "Learned potentials relaxed some other structures of this formula and put them higher, and DFT didn't calculate them, so one may still be lower.", "The crystal has moments on Cu, which has no U, and in our tests on such compounds so narrow a gap in r²SCAN+U was typically a seventh of HSE06's."]}, "run_times": {"this_property": ["r²SCAN+U relaxation in a fixed cell, 3 runs (14 atoms, 7×7×7 k-mesh, spin-polarised): from 9 s (2 steps) to 16 s (3 steps) on 16 vCPUs (Intel Xeon), summing to 40 s.", "r²SCAN+U single point with band energies, 3 runs (14 atoms, 7×7×7 k-mesh, bands at 48 k-points, spin-polarised): 11 to 15 s each on 16 vCPUs (Intel Xeon), summing to 39 s.", "Together these used 21 vCPU-minutes."]}}